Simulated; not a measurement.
{"formula": "RbVO(P2O7)", "space_group": "P2_1/c", "property": "point defect", "of": {"defect": "N on O's site", "site": ["O", "4e", 0.0958, -0.0185, 0.7415]}, "method": {"name": "r²SCAN supercell at one k-point, searched from several starting structures in PBEsol, corrected for its size, and set against HSE06's band edges", "program": "VASP 6.6.1, with our DFT code for the band edges and the permittivity, and pydefect 0.10.1 for the correction", "known_error": "Twenty-four acceptors' levels were 0.26 eV from measured ones on average, and mostly too deep; formation energies were 0.5 eV off for Schottky and Frenkel pairs, nearly all in halides, and a like calculation of neutral oxygen vacancies was 0.8 eV off."}, "notes": ["Only the nearest neighbours are listed, so longer bonds may be left out.", "The remaining notes are on the crystal's structure and ground state.", "In our tests on thirteen oxides of pentavalent V, the gap in r²SCAN was from 13% narrower than the measured one to 30% wider, and more often wider."], "caution": "Some of these results are doubtful; see the notes after them.", "values": {"stable_charges": null, "transition_levels": null, "formation_energy_with_fermi_level_at_valence_band_top_eV": null, "formation_energy_with_fermi_level_in_mid_gap_eV": null}, "structure": {"cell": {"a": 4.694, "b": 9.078, "c": 16.617, "beta": 91.62}, "sites": [["Rb", "4e", 0.1487, 0.1654, 0.4187], ["V", "4e", 0.1033, 0.0851, 0.1656], ["P", "4e", 0.3515, 0.0879, 0.7416], ["P", "4e", 0.4077, 0.7043, 0.9002], ["O", "4e", 0.0356, 0.0229, 0.8981], ["O", "4e", 0.0958, -0.0185, 0.7415], ["O", "4e", 0.1615, 0.739, 0.3459], ["O", "4e", 0.2846, 0.253, 0.2554], ["O", "4e", 0.3501, 0.1825, 0.0922], ["O", "4e", 0.3201, 0.6427, 0.9781], ["O", "4e", 0.4141, 0.5335, 0.7003], ["O", "4e", 0.4647, 0.0686, 0.6516]], "relaxed_in": "r²SCAN", "starting_structure": "a measured one from the Crystallography Open Database"}, "ground_state": {"method": "r²SCAN", "program": "our DFT code", "energy_above_hull_meV_per_atom": 0, "magnetic_order": "none"}, "notes_on_the_results": {"notes": ["Charges from +3 to −1 were calculated, in a supercell of 96 atoms whose images lie 9.4 Å apart. There, at one mean-value k-point, away from Γ, VASP relaxed 17 defect structures with PBEsol, and then, with r²SCAN, the best at each charge that the defect held. A relaxation stops, often at its first step in the second functional, once it is predicted to gain under 4 meV more in the first or 8 meV in the second, and that gain is counted. One that runs out of steps may have up to 50 meV left. The size correction (after Kumagai and Oba) uses a static permittivity of 5.5 to 11.6 by axis. Of three sites it is on the one that is lowest at a charge of −1, by 0.02 and 0.12 eV in PBEsol. Its other charges were started only there, and on another site its levels may differ. Of the eight sites that O has, only three were calculated.", "The band edges are HSE06's, by our DFT code, 3.5 eV apart. Aligned by the mean electrostatic potential, HSE06's valence-band top lies 0.79 eV below r²SCAN's, and its conduction-band bottom 0.54 eV above r²SCAN's, whose gap is 2.16 eV with the supercell's settings. Unless it is said below, a deep level stays put while those edges move, so its depth changes by that edge's shift.", "The defect's levels aren't settled, since at a charge of +3 a run didn't finish or didn't settle.", "The study goes on without counting those runs of the defect, so none of the numbers below is settled. That leaves no calculated state at a charge of +3, though one there may be stable. It may lie far lower, so any formation energy below may be far too high, and any charge beyond those that were calculated is a guess. As the Fermi level rises through the gap, the defect's charge goes from +2 to +1, then 0, then −1. (+2/+1) lies 1.32 eV above the valence-band top and 2.17 eV below the conduction-band bottom. (+1/0) lies 1.33 eV above the valence-band top and 2.16 eV below the conduction-band bottom. (0/−1) lies 2.23 eV above the valence-band top and 1.26 eV below the conduction-band bottom. A missing state could only deepen the acceptor level.", "At a charge of −1, it has 1 P at 1.58 Å and 1 V at 1.77 Å, where O had 1 P at 1.54 Å and 1 V at 1.92 Å. At a charge of 0, with one unpaired electron and 63% of the atoms' spin on one N, it has 1 P at 1.63 Å and 1 V at 1.95 Å, where O had 1 P at 1.54 Å and 1 V at 1.92 Å. At a charge of +1, it has 1 O at 1.41 Å, 1 P at 1.67 Å and 1 V at 1.94 Å, where O had 1 P at 1.54 Å and 1 V at 1.92 Å, and lies 0.7 Å off the site, and one O atom has moved 0.8 Å towards the defect's site. At a charge of +2, with one unpaired electron and 86% of the atoms' spin on one N and one O, it has 1 O at 1.31 Å and 1 P at 1.72 Å, where O had 1 P at 1.54 Å and 1 V at 1.92 Å (of which 1 V is now 2.15 Å away), and lies 0.7 Å off the site, and one O atom has moved 0.9 Å towards the defect's site.", "Formation energy, not settled: 4.32 eV with the Fermi level in mid-gap (1.66 eV at the valence-band top and 3.06 eV at the conduction-band bottom), under the conditions of growth that favour the defect most, with chemical potentials, counted from the elements at 0 K, of −1.03 eV for N and −1.38 eV for O, in equilibrium with N₂ gas at 1000 K and 1 bar and solid RbVP₂O₇ from the Materials Project.", "At a charge of −1 the defect can capture a hole from the valence-band top, which frees 2.23 eV. Its luminescence isn't settled, since its levels aren't, so these numbers are only for information. The atoms then move, by 3.0 amu^½ Å in mass-weighted distance, and give 1.08 eV to phonons, so the emission peaks at 1.15 eV. Of that relaxation, 0.29 eV is the correction for the cell's size, mostly for the ions' polarisation beyond it. The motion and its forces are only those within the cell. By the forces that set off that motion, the phonons' mean energy is 68 meV, and so the Huang–Rhys factor is 16. That makes the band 0.64 eV wide at half its height in the cold, and 0.69 eV at 300 K. The two states' parabolas cross 0.31 eV up, which is the classical barrier to capture without light. Any error in HSE06's gap passes into these energies.", "At a charge of +3 at least one starting structure didn't settle, or rearranged the whole cell, and is left out.", "The remaining notes are on the crystal's structure and ground state.", "Learned potentials relaxed some other structures of this formula and put them higher, and DFT didn't calculate them, so one may still be lower."]}, "run_times": {"this_property": ["Our DFT code, r²SCAN single point (48 atoms, 16 k-points): 8 s on 16 vCPUs (AMD EPYC).", "Our DFT code, HSE06 single point (48 atoms, 20 k-points): 4.3 min on 32 vCPUs (Intel Xeon).", "Our DFT code, r²SCAN single point with band energies (48 atoms, 30 k-points, bands at 4 k-points): 14 s on 16 vCPUs (AMD EPYC).", "Our DFT code, r²SCAN DFPT Γ-point phonons, permittivity and Born charges with their ground state (48 atoms, 30 k-points, further k-points of its own for the field's response): 4.4 min on 16 vCPUs (AMD EPYC).", "pydefect, finite-size charge corrections, 17 runs: 2 to 4 s each on 4 vCPUs, summing to 47 s.", "Its runs, timed or not, include those on the perfect crystal, and any on an element, but not those behind its hull of competing phases."]}}